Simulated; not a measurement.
{"formula": "Zr9Re4B", "space_group": "P6_3/mmc", "property": "plasma frequency and Fermi velocity", "method": {"name": "r²SCAN", "program": "The DFT code and BoltzTraP2 26.3.1", "known_error": "In our tests on 28 metals, its plasma frequencies missed the measured ones by 13% in the median and were mostly too high, most of all in the magnets Fe and FeSn, at 1.7 and 2.6 times the measured."}, "notes": ["BoltzTraP2 interpolated the bands from 4004 irreducible k-points. The sums over the Fermi surface are at 300 K, without spin–orbit coupling. The plasma frequency is Drude's, unscreened. All electrons are taken to have one mean free path λ, which isn't calculated. Correlations that make electrons heavier are left out."], "structure": {"cell": {"a": 8.505, "c": 8.645}, "sites": [["Zr", "6h", 0.5402, 0.0804, 0.25], ["Zr", "12k", 0.2005, 0.401, 0.0557], ["Re", "2a", 0, 0, 0], ["Re", "6h", 0.8924, 0.7848, 0.25], ["B", "2c", "1/3", "2/3", 0.25]], "relaxed_in": "r²SCAN", "starting_structure": "a calculated one from the Materials Project"}, "values": {"plasma_frequency_eV": 1.91, "rms_fermi_velocity_1e5_m_per_s": 2.06, "resistivity_times_mean_free_path_1e-16_ohm_m2": 30.2, "lowest_plasma_frequency_eV": 1.62, "highest_plasma_frequency_eV": 2.39, "resistivity_times_mean_free_path_along_best_axis_1e-16_ohm_m2": 19.1, "resistivity_times_mean_free_path_along_worst_axis_1e-16_ohm_m2": 42.4}, "ground_state": {"method": "r²SCAN", "program": "dft", "energy_above_hull_meV_per_atom": 12, "magnetic_order": "none"}, "notes_on_the_results": {"notes": ["The plasma frequency is 1.62 eV in the ab plane and 2.39 along c, with a root mean square of 1.91. On their own k-mesh, these sums have 0.64 states per eV and atom at the Fermi level.", "The resistivity times λ is 42.4 × 10⁻¹⁶ Ω m² in the ab plane and 19.1 along c, with a harmonic mean of 30.2."]}, "run_times": {"this_property": ["r²SCAN single point with band energies, 21 runs (28 atoms, 5×5×5 k-mesh): from 20 s (bands at 28 k-points) to 1.8 min (bands at 572 k-points) on 16 vCPUs (AMD EPYC), summing to 26 min.", "BoltzTraP2, band interpolation and Boltzmann transport, 6 runs (28 atoms): from 4 s (16 bands, 28 irreducible k-points) to 34 s (16 bands, 1,536 irreducible k-points) on 4 vCPUs (AMD EPYC), summing to 63 s.", "BoltzTraP2, band interpolation and Boltzmann transport (28 atoms, 16 bands, 4,004 irreducible k-points): 1.8 min on 32 vCPUs (AMD EPYC).", "Together these used 7.9 vCPU-hours."]}}